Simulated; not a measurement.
{"formula": "SmAu2In", "space_group": "Fm-3m", "property": "surface energy and work function", "of": {"face": "(1 1 1)", "termination": "half a plane of In, with Au at 1.01 Å beneath it as cut"}, "method": {"name": "r²SCAN on a slab", "program": "our DFT code", "known_error": "In our r²SCAN tests, work functions were 0.2 eV too low on average and up to 0.7 (37 faces of 16 crystals), and five elements' mean surface energies within 21% of measurement; compounds' are untested."}, "notes": ["The surface stress is rough: in our test on one face of a metal, it went from 0.8 to 1.9 N/m with the mesh and the thickness.", "The cut leaves half of one plane on each side, and a face that ends in a whole plane can have very different values.", "The cut breaks 18.7 Au–In (3.04 Å), 14.0 Au–Au (3.51 Å), 14.0 Sm–In (3.51 Å) and 9.4 Sm–Au (3.04 Å) bonds per nm², for the two new faces together.", "The slab is bare and stoichiometric. A learned potential (PET-OMat) chose its cut and starting positions, from which r²SCAN relaxed it. A reconstruction may have been missed, and no other thickness was tried.", "The values leave out spin–orbit coupling.", "The remaining notes are on the crystal's structure and ground state.", "Sm is calculated as trivalent, with its 4f electrons held in the core, so their moment and levels are left out. Its PAW file is pslibrary's, regenerated with an added f projector that was set by agreement with VASP.", "The ground state's values with spin–orbit coupling are our DFT code's without it, plus the changes that VASP finds in r²SCAN, since our DFT code can't add it with our PAW files that hold 4f electrons in the core."], "values": {"surface_energy_J_per_m2": 1.05, "work_function_eV": 4.29, "tensile_surface_stress_averaged_over_directions_N_per_m": 0.6, "outer_atoms_move_out_from_slab_middle_A": {"In": -0.3}}, "structure": {"cell": {"a": 7.026}, "sites": [["Sm", "4a", 0, 0, 0], ["Au", "8c", 0.25, 0.25, 0.25], ["In", "4b", 0.5, 0.5, 0.5]], "relaxed_in": "r²SCAN", "starting_structure": "a measured one from the Crystallography Open Database", "slab": {"atoms": 32, "thickness_A": 16.2, "surface_cell": {"a": 4.97, "b": 8.6, "gamma": 90.0}}}, "ground_state": {"method": "r²SCAN", "program": "our DFT code", "energy_above_hull_meV_per_atom": 0, "magnetic_order_without_4f_moments": "none"}, "notes_on_the_results": {"notes": ["Another cut of this face gives 1.06 J/m², as the mean of its two sides."]}, "run_times": {"this_property": ["The learned potential PET-OMat, first guess at the structure, which DFT may not use (4 atoms): 6 s on 4 vCPUs (AMD EPYC).", "The learned potential PET-OMat, screening and relaxations of candidate slabs, 3 runs (at most 112 atoms): from 25 s (1 face) to 1.8 min (8 faces) on 16 vCPUs (AMD EPYC), summing to 2.7 min.", "Our DFT code, r²SCAN relaxation in a fixed cell, 5 runs (cell with vacuum): from 21 s (16 atoms, 64 k-points, 4 steps) to 1.8 min (32 atoms, 40 k-points, 7 steps) on 16 vCPUs (Intel Xeon), summing to 3.7 min.", "Our DFT code, r²SCAN single point, 5 runs: from 27 s (16 atoms, 121 k-points, cell with vacuum) to 69 s (32 atoms, 77 k-points, cell with vacuum) on 16 vCPUs, summing to 3.4 min.", "Our DFT code, r²SCAN single point, 4 runs: from 53 s (4 atoms, 1,936 k-points) to 1.9 min (4 atoms, 2,376 k-points) on 4 vCPUs (Intel Xeon), summing to 5.7 min.", "Together these used 3.0 vCPU-hours.", "These runs were for 5 cuts of its faces together."]}}